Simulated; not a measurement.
{"series": "Core levels of the products of the adsorption of the methylchlorosilanes on bare anatase TiO₂(101)", "what_changes": "the number of Cl", "about": "These values are gathered from the members' own records, and the series may have further members that aren't given here. A pair of members is compared in the methods that have both. The methods disagree on it if two put it in opposite orders, each by more than any stated margin, and it's otherwise too close to tell if one is within that margin. Signs are counted likewise. A percentage is null where the mean size is within the margin. Agreement between methods doesn't show that they're right.", "quantities": [{"quantity": "Si 2p3/2 binding energy from the clean face's vacuum level, in eV", "methods_and_checks": ["Plane-wave PAW DFT in VASP 6.6.1, as the difference of total energies with and without a core hole, corrected on a surface for the hole's periodic images. Each functional takes the same structure, which r²SCAN+rVV10 in our DFT code relaxed, mostly from a learned potential's proposal. Each element's binding energies are tied to one measured line, so the functionals' agreement on their size shows little, and it's their changes between members that test them. The runs have a frozen core, and on our test molecules r²SCAN's 2p shifts of Al, Si, P and S were on average 6 to 7% larger than all-electron PySCF's, by up to 0.6 eV, and some metals' were off by as large a share or more. A small shift whose initial- and final-state parts nearly cancel can be off by a larger one. A member with unlike atoms of an element gives the sort that its note names. Unless the quantity names an element, that atom can be of another element from one member to the next, as the one that binds comes first. Outside metals each face has its own zero, its vacuum level, so a change of binding energy between faces includes that of their potentials, and spectra wouldn't show it as it stands. Members can differ in their site and coverage, and their own records have the known errors."], "members": [{"member": "SiMe3Cl", "note": "2p3/2 of Si in C3H9Si, bonded to 3 C, and to O of the surface; its sort is unchecked against measurements", "r²SCAN": 106.28, "HSE06": 106.35, "PBEsol": 106.21}, {"member": "SiCl4", "note": "2p3/2 of Si in Cl3Si, bonded to 3 Cl, and to O of the surface; its sort is unchecked against measurements", "r²SCAN": 108.84, "HSE06": 108.98, "PBEsol": 108.57}], "agreement": {"margin": 0.1, "all methods": {"on_each_member's_sign": {"agree": 2, "disagree": 0}, "on_each_pair's_order": {"agree": 1, "disagree": 0}}, "HSE06 against r²SCAN": {"on_each_member's_sign": {"agree": 2, "disagree": 0}, "on_each_pair's_order": {"agree": 1, "disagree": 0}, "mean_difference": 0.105, "mean_absolute_difference_as_percent_of_the_mean_size": 0.1, "mean_absolute_difference_in_changes_between_members_as_percent_of_their_mean_size": 2.7}, "PBEsol against r²SCAN": {"on_each_member's_sign": {"agree": 2, "disagree": 0}, "on_each_pair's_order": {"agree": 1, "disagree": 0}, "mean_difference": -0.17, "mean_absolute_difference_as_percent_of_the_mean_size": 0.2, "mean_absolute_difference_in_changes_between_members_as_percent_of_their_mean_size": 7.8}}}, {"quantity": "shift of the named atom's line from the free molecule's, in eV", "methods_and_checks": ["Plane-wave PAW DFT in VASP 6.6.1, as the difference of total energies with and without a core hole, corrected on a surface for the hole's periodic images. Each functional takes the same structure, which r²SCAN+rVV10 in our DFT code relaxed, mostly from a learned potential's proposal. Each element's binding energies are tied to one measured line, so the functionals' agreement on their size shows little, and it's their changes between members that test them. The runs have a frozen core, and on our test molecules r²SCAN's 2p shifts of Al, Si, P and S were on average 6 to 7% larger than all-electron PySCF's, by up to 0.6 eV, and some metals' were off by as large a share or more. A small shift whose initial- and final-state parts nearly cancel can be off by a larger one. A member with unlike atoms of an element gives the sort that its note names. Unless the quantity names an element, that atom can be of another element from one member to the next, as the one that binds comes first. Outside metals each face has its own zero, its vacuum level, so a change of binding energy between faces includes that of their potentials, and spectra wouldn't show it as it stands. Members can differ in their site and coverage, and their own records have the known errors."], "members": [{"member": "SiMe3Cl", "note": "2p3/2 of Si in C3H9Si, bonded to 3 C, and to O of the surface; counted from free SiMe3Cl's Si bonded to 3 C and Cl; its sort is unchecked against measurements", "r²SCAN": -0.64, "HSE06": -0.6, "PBEsol": -0.69}, {"member": "SiCl4", "note": "2p3/2 of Si in Cl3Si, bonded to 3 Cl, and to O of the surface; counted from free SiCl4's Si bonded to 4 Cl; its sort is unchecked against measurements", "r²SCAN": -1.36, "HSE06": -1.3, "PBEsol": -1.42}], "agreement": {"margin": 0.1, "all methods": {"on_each_member's_sign": {"agree": 2, "disagree": 0}, "on_each_pair's_order": {"agree": 1, "disagree": 0}}, "HSE06 against r²SCAN": {"on_each_member's_sign": {"agree": 2, "disagree": 0}, "on_each_pair's_order": {"agree": 1, "disagree": 0}, "mean_difference": 0.05, "mean_absolute_difference_as_percent_of_the_mean_size": 5.0, "mean_absolute_difference_in_changes_between_members_as_percent_of_their_mean_size": 2.8}, "PBEsol against r²SCAN": {"on_each_member's_sign": {"agree": 2, "disagree": 0}, "on_each_pair's_order": {"agree": 1, "disagree": 0}, "mean_difference": -0.055, "mean_absolute_difference_as_percent_of_the_mean_size": 5.5, "mean_absolute_difference_in_changes_between_members_as_percent_of_their_mean_size": 1.4}}}, {"quantity": "Cl 2p3/2 binding energy from the clean face's vacuum level, in eV", "methods_and_checks": ["Plane-wave PAW DFT in VASP 6.6.1, as the difference of total energies with and without a core hole, corrected on a surface for the hole's periodic images. Each functional takes the same structure, which r²SCAN+rVV10 in our DFT code relaxed, mostly from a learned potential's proposal. Each element's binding energies are tied to one measured line, so the functionals' agreement on their size shows little, and it's their changes between members that test them. The runs have a frozen core, and on our test molecules r²SCAN's 2p shifts of Al, Si, P and S were on average 6 to 7% larger than all-electron PySCF's, by up to 0.6 eV, and some metals' were off by as large a share or more. A small shift whose initial- and final-state parts nearly cancel can be off by a larger one. A member with unlike atoms of an element gives the sort that its note names. Unless the quantity names an element, that atom can be of another element from one member to the next, as the one that binds comes first. Outside metals each face has its own zero, its vacuum level, so a change of binding energy between faces includes that of their potentials, and spectra wouldn't show it as it stands. Members can differ in their site and coverage, and their own records have the known errors."], "members": [{"member": "SiMe3Cl", "note": "2p3/2 of Cl, bonded to Ti of the surface; its sort is unchecked against measurements", "r²SCAN": 203.17, "HSE06": 203.2, "PBEsol": 203.22}, {"member": "SiCl4", "note": "2p3/2 of Cl, bonded to Ti of the surface; its sort is unchecked against measurements", "r²SCAN": 203.16, "HSE06": 203.22, "PBEsol": 203.2}], "agreement": {"margin": 0.1, "all methods": {"on_each_member's_sign": {"agree": 2, "disagree": 0}, "on_each_pair's_order": {"agree": 0, "disagree": 0, "too_close_to_tell": 1}}, "HSE06 against r²SCAN": {"on_each_member's_sign": {"agree": 2, "disagree": 0}, "on_each_pair's_order": {"agree": 0, "disagree": 0, "too_close_to_tell": 1}, "mean_difference": 0.045, "mean_absolute_difference_as_percent_of_the_mean_size": 0.0, "mean_absolute_difference_in_changes_between_members_as_percent_of_their_mean_size": null}, "PBEsol against r²SCAN": {"on_each_member's_sign": {"agree": 2, "disagree": 0}, "on_each_pair's_order": {"agree": 0, "disagree": 0, "too_close_to_tell": 1}, "mean_difference": 0.045, "mean_absolute_difference_as_percent_of_the_mean_size": 0.0, "mean_absolute_difference_in_changes_between_members_as_percent_of_their_mean_size": null}}}, {"quantity": "shift from the substrate's own line, of a surface atom that the species has changed, in eV", "methods_and_checks": ["Plane-wave PAW DFT in VASP 6.6.1, as the difference of total energies with and without a core hole, corrected on a surface for the hole's periodic images. Each functional takes the same structure, which r²SCAN+rVV10 in our DFT code relaxed, mostly from a learned potential's proposal. Each element's binding energies are tied to one measured line, so the functionals' agreement on their size shows little, and it's their changes between members that test them. The runs have a frozen core, and on our test molecules r²SCAN's 2p shifts of Al, Si, P and S were on average 6 to 7% larger than all-electron PySCF's, by up to 0.6 eV, and some metals' were off by as large a share or more. A small shift whose initial- and final-state parts nearly cancel can be off by a larger one. A member with unlike atoms of an element gives the sort that its note names. Unless the quantity names an element, that atom can be of another element from one member to the next, as the one that binds comes first. Outside metals each face has its own zero, its vacuum level, so a change of binding energy between faces includes that of their potentials, and spectra wouldn't show it as it stands. Members can differ in their site and coverage, and their own records have the known errors."], "members": [{"member": "SiMe3Cl", "note": "2p3/2 of surface Ti bonded to 5 O, and to Cl of the species; its sort is unchecked against measurements", "r²SCAN": -0.07, "HSE06": -0.16, "PBEsol": -0.06}, {"member": "SiCl4", "note": "2p3/2 of surface Ti bonded to 5 O, and to Cl of the species; the mean of 2 at -0.18 and 1 at 0.17 in r²SCAN; its sort is unchecked against measurements", "r²SCAN": -0.06, "HSE06": -0.11, "PBEsol": -0.07}], "agreement": {"margin": 0.1, "all methods": {"on_each_member's_sign": {"agree": 0, "disagree": 0, "too_close_to_tell": 2}, "on_each_pair's_order": {"agree": 0, "disagree": 0, "too_close_to_tell": 1}}, "HSE06 against r²SCAN": {"on_each_member's_sign": {"agree": 0, "disagree": 0, "too_close_to_tell": 2}, "on_each_pair's_order": {"agree": 0, "disagree": 0, "too_close_to_tell": 1}, "mean_difference": -0.07, "mean_absolute_difference_as_percent_of_the_mean_size": null, "mean_absolute_difference_in_changes_between_members_as_percent_of_their_mean_size": null}, "PBEsol against r²SCAN": {"on_each_member's_sign": {"agree": 0, "disagree": 0, "too_close_to_tell": 2}, "on_each_pair's_order": {"agree": 0, "disagree": 0, "too_close_to_tell": 1}, "mean_difference": 0.0, "mean_absolute_difference_as_percent_of_the_mean_size": null, "mean_absolute_difference_in_changes_between_members_as_percent_of_their_mean_size": null}}}]}